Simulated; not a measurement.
{"formula": "CeNH", "space_group": "F-43m", "property": "orbital make-up of the electronic states", "method": {"name": "r²SCAN, with Löwdin's projections of the states", "program": "our DFT code", "known_error": "In our tests on 61 crystals, our DFT code and VASP agreed within 0.05 eV on a centre and 1 point on a share nine times in ten, but another choice of orbitals often changes a share by 10 to 60% of itself, and typically moves a centre by 0.1 eV, or by 0.3 for an early metal's d and 0.7 for a metal's p."}, "notes": ["Our DFT code projects the states on free atoms' orbitals, made orthogonal by Löwdin's method, and our own script averages over energy, so counts and shares are approximate.", "A shell's centre is the mean energy of the middle 80% of its filled states, over all its element's atoms, and its marks are the means around their 10% and 90% points. Its count includes its share of the bonds, so a formally empty shell has one too.", "What a shell has below the lowest energy that is counted, as in the 2s bands of N, O and F, is left out, so its count can be short.", "Energies are from the valence-band top, and states are counted down to −12 eV. A shell may have gaps between its marks, so its centre is a mean and needn't be a level. Weight in a distant band can pull a mark far out, and the centre too.", "The shares of the highest filled and the lowest empty state are means over any states that are degenerate with them. Those within 0.3 eV can differ, since a flatter band nearby can outweigh that state.", "The rest of the states lies in shells that aren't named, such as most elements' outer s, or in no orbital, as between the atoms. Most metals' empty p shells aren't projected on, so their neighbours' counts and shares take in part of that weight.", "The d shell of Ce is wide enough to take in part of the neighbours' states, so its weight in the filled states can be too high.", "These states are calculated without spin–orbit coupling, which would split Ce 4f.", "The remaining notes are on the crystal's structure and ground state.", "The gap in r²SCAN is typically 20 to 30% too narrow, by our tests."], "values": {"filled_shells": {"Ce 5d": {"electrons_per_atom": 2.0, "centre_eV": -2.34, "lower_mark_eV": -8.8, "upper_mark_eV": -0.8}, "Ce 4f": {"electrons_per_atom": 0.9, "centre_eV": -0.64, "lower_mark_eV": -1.8, "upper_mark_eV": -0.2}, "N 2p": {"electrons_per_atom": 3.8, "centre_eV": -1.05, "lower_mark_eV": -2.4, "upper_mark_eV": -0.2}, "H 1s": {"electrons_per_atom": 1.1, "centre_eV": -2.2, "lower_mark_eV": -3.3, "upper_mark_eV": -0.4}}, "shares_within_0.3_eV_of_the_valence_band_top_percent": {"N 2p": 56, "Ce 4f": 27, "H 1s": 8, "Ce 5d": 4, "the rest": 5}, "shares_within_0.3_eV_of_the_conduction_band_bottom_percent": {"Ce 4f": 97, "Ce 5d": 2}, "shares_of_the_highest_filled_state_percent": {"N 2p": 64, "Ce 4f": 23, "H 1s": 6, "the rest": 7}, "shares_of_the_lowest_empty_state_percent": {"Ce 4f": 99, "H 1s": 1, "the rest": 1}}, "structure": {"cell": {"a": 5.422}, "sites": [["Ce", "4a", 0, 0, 0], ["N", "4c", 0.25, 0.25, 0.25], ["H", "4d", 0.75, 0.75, 0.75]], "relaxed_in": "r²SCAN", "starting_structure": "a calculated one from the Alexandria database"}, "ground_state": {"method": "r²SCAN", "program": "our DFT code", "energy_above_hull_meV_per_atom": 0, "magnetic_order": "none"}, "run_times": {"this_property": ["Our DFT code, r²SCAN single point with density of states (3 atoms, 8×8×8 k-mesh, 18×18×18 k-mesh for the density of states): 12 s on 4 vCPUs (Intel Xeon)."]}}